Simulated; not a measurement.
{"formula": "Eu2MgTcO6", "space_group": "C2/m", "property": "magnetic ground state among collinear orders", "method": {"name": "r²SCAN", "program": "dft", "known_error": "On compounds whose moments are Eu's in our tests, it told rightly whether a magnet has a net moment or is an antiferromagnet in 40 of 65, gave a net moment to 25 of the 51 antiferromagnets, and gave moments to all 6 that have no magnetic order. Its competing phases and elements may have used any of our builds. Put on one zero, their energies agreed within 0.13 meV per atom in nine of ten, but about one magnetic run in fifty ended in another state."}, "notes": ["The moments are spins alone, and a site's is that within a sphere whose radius is about 0.4 of its atom's shortest bond. That holds only a third to three quarters of a 4d or 5d ion's spin.", "A label such as O1 counts that element's sites, in the structure's order.", "The polarisation is averaged over about 0.1 eV.", "r²SCAN can make the volume of a compound of divalent Eu 5% too small. It also binds trivalent Eu too weakly, by about 0.6 eV for each Eu atom beyond its usual error, in our test against measurement.", "r²SCAN can give a metal moments that are too large, or that the real one lacks, and can choose the wrong order."], "caution": "Some of these results are doubtful; see the notes after them.", "structure": {"cell": {"a": 9.549, "b": 5.489, "c": 5.578, "beta": 125.34}, "sites": [["Eu", "4i", 0.2484, 0, 0.7338], ["Mg", "2a", 0, 0, 0], ["Tc", "2d", 0, 0.5, 0.5], ["O", "4i", 0.2572, 0, 0.1662], ["O", "8j", 0.0515, 0.2526, 0.3077]], "relaxed_in": "r²SCAN", "starting_structure": "a calculated one from the Open Quantum Materials Database"}, "values": {"magnetic_order": "ferromagnetic", "kind_of_order_is_decided_in_this_method": true, "net_moment_μB_per_formula_unit": 15.0, "magnetisation_T": 1.47, "site_moments_μB": {"Eu": 6.28, "Tc": 1.25, "O1": 0.03}, "spin_polarisation_at_fermi_level_percent": 100, "whole_band_gap_of_the_insulating_spin_eV": 3.16, "list_of_orders_from_another_structure_or_filling": [{"order": "parallel spins", "energy_meV_per_magnetic_atom": 0}, {"order": "spins opposed in half of the Tc–Tc pairs at 5.47 Å, half at 5.54 Å, half of the Eu–Eu pairs at 3.86 Å and none at 3.97 Å", "energy_meV_per_magnetic_atom": 11.6}, {"order": "spins opposed in half of the Tc–Tc pairs at 5.47 Å, half at 5.54 Å, half of the Eu–Eu pairs at 3.86 Å and half at 3.97 Å", "energy_meV_per_magnetic_atom": 13.6}, {"order": "spins opposed in all of the Tc–Tc pairs at 5.47 Å, half at 5.54 Å, half of the Eu–Eu pairs at 3.86 Å and none at 3.97 Å", "energy_meV_per_magnetic_atom": 31}, {"order": "Eu opposed to Tc", "energy_meV_per_magnetic_atom": 69}]}, "ground_state": {"method": "r²SCAN", "program": "dft", "energy_above_hull_meV_per_atom": 0}, "notes_on_the_results": {"notes": ["By their coarse meshes of k-points, the list's energies can be several meV off.", "The runs in the list of orders had another structure, spin state or filling of the orbitals than the ground state, so their energies don't measure the coupling of its spins.", "The crystal's relaxation began in space group I4/m with 10 atoms in the primitive cell, and didn't keep that symmetry.", "Its Eu has a moment of about 6 μB, which marks it as trivalent, or nearly so. The real trivalent ion has no moment in its ground state, since its orbital moment, which is left out here, cancels its spin. r²SCAN also puts its one empty majority-spin 4f level at or just above the Fermi level, which closes any real gap or makes it far too narrow.", "This is the lowest state found from 14 collinear starts. The list's distances and energies, per Eu or Tc atom, are from rougher runs with fewer k-points, on the structure to which parallel spins first relaxed. With the two compared states relaxed and with the full k-points, the best other state (spins opposed in half of the Tc–Tc pairs at 5.47 Å, half at 5.54 Å, half of Eu–Eu at 3.86 Å and half at 3.97 Å) lies 11.9 meV per Eu or Tc atom higher. The list leaves out further states, from +29 up.", "Parallel spins gain 54 meV per Eu or Tc atom on leaving the crystal's symmetry, under which the electrons share a degenerate level's orbitals equally. That comes from filling some of those orbitals rather than others, together with the distortion, and mostly from the filling if the atoms hardly move.", "It is a half-metal, with its gap in the minority spin. r²SCAN puts europium's filled 4f states too high, which often closes a gap, and then makes its magnetic order and spin polarisation unreliable. In that functional the crystal's electrons nearly fill whole bands, so the real one may well be a semiconductor."]}}